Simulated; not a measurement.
{"formula": "SrBiS3", "space_group": "P2_12_12_1", "property": "orbital make-up of the electronic states", "method": {"name": "r²SCAN+rVV10, with Löwdin's projections of the states", "program": "our DFT code", "known_error": "In our tests on 61 crystals, our DFT code and VASP agreed within 0.05 eV on a centre and 1 point on a share nine times in ten, but another choice of orbitals often changes a share by 10 to 60% of itself, and typically moves a centre by 0.1 eV, or by 0.3 for an early metal's d and 0.7 for a metal's p."}, "notes": ["Our DFT code projects the states on free atoms' orbitals, made orthogonal by Löwdin's method, and our own script averages over energy, so counts and shares are approximate.", "A shell's centre is the mean energy of the middle 80% of its filled states, over all its element's atoms, and its marks are the means around their 10% and 90% points. Its count includes its share of the bonds, so a formally empty shell has one too.", "Energies are from the valence-band top, and states are counted down to −17 eV. A shell may have gaps between its marks, so its centre is a mean and needn't be a level. Weight in a distant band can pull a mark far out, and the centre too.", "The shares of the highest filled and the lowest empty state are means over any states that are degenerate with them. Those within 0.3 eV can differ, since a flatter band nearby can outweigh that state.", "The rest of the states lies in shells that aren't named, such as most elements' outer s, or in no orbital, as between the atoms. Most metals' empty p shells aren't projected on, so their neighbours' counts and shares take in part of that weight.", "The empty d shell of Sr is projected on for the shares, and not for the counts.", "The d shell of Sr is wide enough to take in part of the neighbours' states, so its weight in the filled states can be too high.", "These states are calculated without spin–orbit coupling, which would split Bi 6p, and could mix or swap the make-up of the band edges.", "The remaining notes are on the crystal's structure and ground state.", "The ground state's band edges weren't searched for again with spin–orbit coupling, so its gap with that may be too wide. The ground state's two gaps alone don't show whether spin–orbit coupling has inverted the bands.", "Without spin–orbit coupling, the gap in r²SCAN+rVV10 of a compound of Pb, Bi or Po can be far wider than the real one, as it is in PbTe and Bi₂Te₃.", "With spin–orbit coupling a gap in r²SCAN+rVV10 is usually too narrow, unless the bands are inverted, so it needn't be nearer the real one than the gap without."], "values": {"filled_shells": {"Bi 6s": {"electrons_per_atom": 1.9, "centre_eV": -10.22, "lower_mark_eV": -13.6, "upper_mark_eV": -3.5}, "Bi 6p": {"electrons_per_atom": 2.2, "centre_eV": null, "lower_mark_eV": null, "upper_mark_eV": -1.9}, "S 3p": {"electrons_per_atom": 4.8, "centre_eV": -2.28, "lower_mark_eV": -5.2, "upper_mark_eV": -0.7}}, "shares_within_0.3_eV_of_the_valence_band_top_percent": {"S 3p": 83, "Sr 4d": 7, "Bi 6s": 5, "Bi 6p": 3, "the rest": 2}, "shares_within_0.3_eV_of_the_conduction_band_bottom_percent": {"Bi 6p": 62, "S 3p": 15, "Sr 4d": 3, "Bi 6s": 1, "the rest": 18}, "shares_of_the_highest_filled_state_percent": {"S 3p": 82, "Bi 6s": 10, "Bi 6p": 4, "Sr 4d": 1, "the rest": 3}, "shares_of_the_lowest_empty_state_percent": {"Bi 6p": 65, "S 3p": 12, "Sr 4d": 2, "Bi 6s": 2, "the rest": 20}}, "structure": {"cell": {"a": 4.084, "b": 15.244, "c": 32.129}, "sites": [["Sr", "4a", 0.1971, 0.0312, 0.0776], ["Sr", "4a", 0.2282, 0.9597, 0.2097], ["Sr", "4a", 0.2339, 0.121, 0.9546], ["Sr", "4a", 0.2517, 0.8112, 0.3276], ["Bi", "4a", 0.2271, 0.6997, 0.889], ["Bi", "4a", 0.229, 0.8013, 0.7715], ["Bi", "4a", 0.2307, 0.6279, 0.0147], ["Bi", "4a", 0.2332, 0.5504, 0.1391], ["S", "4a", 0.0547, 0.3048, 0.9087], ["S", "4a", 0.2049, 0.6351, 0.2756], ["S", "4a", 0.2075, 0.7594, 0.1665], ["S", "4a", 0.2073, 0.8344, 0.0494], ["S", "4a", 0.2142, 0.5411, 0.862], ["S", "4a", 0.217, 0.4691, 0.991], ["S", "4a", 0.2189, 0.9014, 0.9292], ["S", "4a", 0.2304, 0.9824, 0.8093], ["S", "4a", 0.2318, 0.3939, 0.1137], ["S", "4a", 0.2392, 0.6437, 0.7397], ["S", "4a", 0.242, 0.7738, 0.5395], ["S", "4a", 0.2462, 0.8288, 0.6428]], "relaxed_in": "r²SCAN+rVV10", "starting_structure": "a guess, made by putting other elements into another crystal's structure, and relaxing or resizing it with learned potentials"}, "ground_state": {"method": "r²SCAN+rVV10", "program": "our DFT code", "energy_above_hull_meV_per_atom": 0, "magnetic_order": "none"}, "notes_on_the_results": {"notes": ["Part of Bi 6p lies far down, among the s bands, which pull its lower mark down to −12.1 eV, and can pull its centre too, which comes out at −4.38 eV, so neither is given as a value."]}, "run_times": {"this_property": ["Our DFT code, r²SCAN+rVV10 single point with density of states, 2 runs (80 atoms, 63 k-points, 168-point k-mesh for the density of states): 20 to 57 min each on 16 vCPUs.", "Of these, the runs added for the analysis of the shells (methods run: r²SCAN+rVV10) used 5.3 vCPU-hours.", "Of these, the runs added for the analysis of the band edges (methods run: r²SCAN+rVV10) used 15 vCPU-hours.", "A calculation may also rest on runs that weren't added for it."]}}